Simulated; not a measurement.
{"formula": "CrSi2", "space_group": "P6_222", "property": "electric field gradients and quadrupole couplings", "method": {"name": "r²SCAN", "program": "dft", "known_error": "In our tests on 74 crystals, 83 quadrupole couplings of various elements lay typically 10% from the measured ones, and within 25% four times in five, though small ones can be far off."}, "notes": ["The gradients are for atoms at rest. Vzz is the tensor's principal value of largest size. A coupling is the size of eQVzz/h, for the isotope's tabulated quadrupole moment Q (Stone, IAEA, INDC(NDS)-0833, 2021).", "The remaining notes are on the crystal's structure and ground state.", "A real form can lie above another if it is made at high pressure or temperature. DFT can also misrank two forms, as r²SCAN puts rutile above anatase, and hcp Co above bcc.", "r²SCAN puts the magnetic metals Cr, Fe and Co too low in energy beside many of their compounds, so one that has been made can seem unstable, most of all where that element is among its competing phases.", "In an intermetallic compound, boride, carbide or silicide of a transition metal, the gap in r²SCAN can be too wide as well as too narrow."], "caution": "The crystal's structure or ground state is in some doubt; see the notes after the results.", "structure": {"cell": {"a": 4.365, "c": 6.314}, "sites": [["Cr", "3c", 0.5, 0, 0], ["Si", "6i", 0.1661, 0.3322, 0]], "relaxed_in": "r²SCAN", "starting_structure": "a measured one from the Crystallography Open Database"}, "values": {"sites": {"Cr": {"Vzz_1e21_V_per_m2": -1.82, "asymmetry": 0.21, "Vzz_axis": "at right angles to c", "isotope": "53Cr", "quadrupole_coupling_size_MHz": 6.6, "highest_NQR_line_MHz": 3.32}, "Si": {"Vzz_1e21_V_per_m2": -1.23, "asymmetry": 0.57}}}, "ground_state": {"method": "r²SCAN", "program": "dft", "energy_above_hull_meV_per_atom": 21, "magnetic_order": "none"}, "notes_on_the_results": {"notes": ["By Löwdin's projections, Cr's d orbitals hold 5.64 electrons, and dxy + dx²−y² − (dxz + dyz)/2 − dz² is 0.00, with z along the axis of Vzz. These counts move charge from anions to cations, so they compare only between sites with like neighbours, and to about 0.03 electron. A positive imbalance makes Vzz more positive, but uneven p orbitals, which aren't counted, often outweigh it.", "The remaining notes are on the crystal's structure and ground state.", "The crystal lies 21 meV per atom above another structure of this formula, one from the Materials Project in space group I4/mmm."]}, "run_times": {"this_property": ["r²SCAN single point with electric field gradients (9 atoms, 486 k-points): 6 s on 4 vCPUs (AMD EPYC).", "r²SCAN single point (9 atoms, 486 k-points): 7 s on 4 vCPUs (AMD EPYC).", "Together these used 52 vCPU-seconds."]}}